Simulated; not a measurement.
{"film": "amorphous Ga–Zn oxide (Ga:Zn = 2:1)", "defect": "one added H", "series": "Added H atoms in amorphous Ga–Zn oxide (Ga:Zn = 2:1), from site to site", "method": "Plane-wave PAW DFT in our DFT code, at the one k-point (¼, ¼, ¼) and at the film's own fixed lattice. r²SCAN found the structures, with the middle of a smooth cutoff at 330 eV in the searches and then at 540 eV. HSE06, DD-PBE0 and HISS are single points at those structures, at 510 eV. DD-PBE0 has 1/ε∞ = 0.313 of exact exchange, by the film's calculated ε∞, and HISS is a double range-separated hybrid. An even number of electrons was relaxed without spin, and then tested for a lower magnetic state in r²SCAN, but in the hybrids only at saddles with a narrow gap. \"HSE06, relaxed\" is no single point, but has each structure converged again in HSE06. At each charge DFT relaxed starting structures about the site, and for a full shell that stayed there a learned potential proposed more. The lowest form at the site was taken, which needn't be the lowest in the cell. Where hops were searched, it then settled, step by step, into any lower minimum that it reaches with its electrons kept, either over less than 0.2 eV or, if that minimum is no hop away, by a way no higher than its lowest hop. Values are for the settled form unless they say otherwise. H was searched throughout one sphere, of radius 3.5 Å about an O, so its forms lie at different places. At +1 it's a hydroxyl. At −1 it was searched as H⁻ on metal, and separately as a hydroxyl beside two electrons that metals trap within 4.2 Å of the H, and a level takes the lower of those in each method unless it says otherwise. That second search mostly began by drawing two metals together as the O between them made way. It had no learned potential, hops or settling, so how fast its form arises is unknown, and charge 0 wasn't started from it. A hop moves an O or H by over 1.5 Å to another site, or changes what an H is bonded to. It keeps any trapped electrons at every minimum and saddle on its way, and in r²SCAN has a barrier back of at least 0.15 eV. Its barrier is r²SCAN's highest saddle over the start, with no zero-point energy or correction for images. Where it has several, those within 0.1 eV of that one were tested too, and some lower ones, as where its prefactor is large. Its rate adds the waiting time over any of them that lengthens the wait by a quarter or more in some method. An untested one may still be the slowest. A rate is along that one way, and counts no time in any minimum but the start. A hop's end may fall further. A single hop may be undone, so these aren't the activation energies of diffusion. Climbing-image nudged elastic bands (NEBs) ran towards the likeliest neighbouring minima. A saddle was sought at each hump, and any that converged was relaxed down both sides, until saddles, or NEBs with no hump, joined the two ends, or a few rounds had run. The lowest hops found are given, with each sort of end in turn. Rates are from harmonic transition-state theory with quantum modes and no thermal expansion, times Skodje and Truhlar's tunnelling factor for a parabolic barrier. A prefactor is one saddle's rate divided by exp(−barrier/kT), so it includes the zero-point energy, which the barrier leaves out. Every method's rate has r²SCAN's prefactor, in which any other mode within 15 cm⁻¹ of zero counts as 15. The modes are the whole cell's, at the lower cutoff. Structures and charges are r²SCAN's. In, Ga and Zn count as bonded to O within 2.65, 2.35 and 2.5 Å, and to H within 2.45, 2.2 and 2.25. A bond to O is broken or made if it passes that by 0.15 Å on both sides. Coordinates are in Å from the O, the vacant site, the H or the middle of two H.", "film's_making": "The film is modelled by 8 cubic, periodic and stoichiometric cells of 168 atoms, with no surface and no hydrogen of their own. A learned potential cooled each from a melt, at 10 K/ps from 1,900 to 700 K, at no pressure. r²SCAN relaxed the cells to zero pressure, though a cube keeps a shear stress of about 1 GPa, and aged them: it put a vacancy (neutral, and +2) or a proton at each O, or a hydride beside each metal atom, relaxed, undid that and relaxed again, and kept any form that was over 0.04 eV lower with no O–O or metal–metal bond. A wider search can still find lower ones. A sputtered or ALD film isn't made so, and its structure may differ.", "known_errors": "At 34 sites r²SCAN's search was repeated with twice the effort and another seed. Of their 50 lowest barriers, 37 stayed within 0.05 eV. The rest moved by a median of 24%, and three several-fold, mostly as the defect began in another form. At the full cutoff and with opposite finite differences, 12 hops' r²SCAN prefactors moved by 0.08 of a decade (root mean square; 20%), but the harmonic approximation itself wasn't tested. Converged again in cells eight times as large, in r²SCAN at the lower cutoff, 61 barriers moved by 0.10 eV (root mean square; 12% of their mean), and most where the defect rearranges the film widely. Nine more had saddles whose filled level lay over r²SCAN's conduction edge or within 0.3 eV of it, and at least four of those ionised. Even with their electrons kept at the defect, the nine fell by 25% on average (17% in HSE06 at those structures), and two by over 75%. At the same structures, 31 r²SCAN barriers differed in VASP by 0.05 eV (root mean square; 6%). Against the RPA at the same structures, 36 barriers of defects with H were on average 12% lower in r²SCAN, and 7 to 8% in HSE06 and DD-PBE0, while HISS's scattered by 12%. For 24 of bare vacancies, the root mean square difference was 5% in HSE06 and DD-PBE0, 10% in r²SCAN and 14% in HISS. ", "lab_check": "We found no measurement of single hops in a film, or of H⁻'s, so only H⁺'s long-range diffusion was tested. For H⁺ in crystalline In₂O₃, HSE06's diffusivity at 450 °C was 6 times the measured one, within our bar of 30 times, but its activation energy was 44% (0.21 eV) too high, which misses our bar of 25%. In amorphous InGaZnO₄, HSE06's diffusivity (a geometric mean of eight cells) was off from four measured ones by a factor of 12 (from the logarithms' root mean square), within the bar of 30, being about 12 times too low at 100 °C and 19 times too high at 400. Its activation energy was 54% (0.44 eV) over the slope through those four, which misses the bar of 25%, and the other methods' were 46 to 68% over. The search was widened after the first comparison, in which HSE06 had a factor of 14 and 61%. The four are from one study, by way of a later paper's figure, of films rich in H whose ratio we took to be 1:1:1, and don't lie on one line: deuterium's slope up to 200 °C is 0.89 eV, and H's from 300 °C is 1.29. In crystalline ZnO, where we set no bar as measured slopes disagree, HSE06's diffusivity at 300 °C was about 85 times two measured ones, which traps may lower. Models of films' anneals and transistors' drift that were built on like calculations have missed their tests against measurements.", "cell": {"atoms": "Ga48 Zn24 O96", "side_Å": 12.9, "film's_density_g/cm³": 5.08}, "site": "cell 7, site 140, an O that was chosen at random, apart from its cell's others", "charges": [{"charge": "+1", "start": {"hydrogen_is": "a hydroxyl", "hydrogen": [{"nearest_O_Å": 0.979, "next_O_Å": 1.99, "between_those_O_Å": 2.89, "nearest_O's_metals": "Ga at 1.89 Å (4 O), Ga at 2.14 Å (5 O)", "Bader_charge_e": 0.6}]}, "search": "18 relaxations at neighbouring places, 37 NEBs and 38 saddles", "hops": [{"hop": "the proton moves to another O", "saddles_on_the_way": 1, "H_moves_Å": [2.07], "film's_change": {"furthest_move": "Zn by 0.67 Å", "move_over_0.5_Å": "1 Zn", "bonds_made": "1 Ga–O"}, "saddle": {"its_unstable_mode_moves_most": "H", "hydrogen": [{"nearest_O_Å": 1.023, "next_O_Å": 1.51, "between_those_O_Å": 2.45, "nearest_O's_metals": "Ga at 1.90 Å (4 O), Ga at 1.92 Å (4 O)", "Bader_charge_e": 0.63}], "atoms_within_3.5_Å_of_the_moving_H_xyz": "H 0.00 0.00 0.00; O -1.01 0.09 -0.15; O 1.16 -0.52 0.82; Ga -1.19 -0.50 1.66; Ga -1.00 1.49 -1.44; Ga 1.70 -1.77 -0.40; O 0.70 1.36 -2.00; O 0.77 -1.65 -2.08; O -1.33 1.16 2.46; Ga 1.46 -0.66 2.75; O -0.17 -1.55 2.83; Ga 0.88 -0.08 -3.17; O -1.31 -3.16 -0.43", "imaginary_wavenumber_cm⁻¹": 81}, "end": {"hydrogen_is": "a hydroxyl", "hydrogen": [{"nearest_O_Å": 0.971, "next_O_Å": 2.07, "between_those_O_Å": 3.03, "nearest_O's_metals": "Ga at 1.95 Å (4 O), Ga at 2.04 Å (5 O)", "Bader_charge_e": 0.57}]}, "end_over_the_start_eV": {"r²SCAN": 0.17, "HSE06": 0.19, "DD-PBE0": 0.17, "HISS": 0.17, "HSE06, relaxed": 0.19}, "barrier_eV": {"r²SCAN": 0.4, "HSE06": 0.39, "DD-PBE0": 0.4, "HISS": 0.41, "HSE06, relaxed": 0.4}, "barrier's_range_across_methods": {"eV": 0.01, "percent_of_their_mean": 3}, "repeats": [{"method": "r²SCAN in VASP 6.6.1, with its usual PAW potentials (In_d, Ga_d, Zn, O and H), at 600 eV and at the same k-point and structures. Where a filled level lies within 0.5 eV of the conduction edge, the lower of a singlet and a triplet is taken. A charged cell's PBEsol start warns of BRMIX, as it begins from neutral atoms.", "barrier_eV": 0.39}], "zero-point_change_eV": -0.01, "rates": {"100 °C": {"prefactor_THz": 0.86, "log10_of_the_rate_per_second": {"r²SCAN": 6.5, "HSE06": 6.6, "DD-PBE0": 6.6, "HISS": 6.5, "HSE06, relaxed": 6.5}, "range_in_decades": 0.2, "H's_rate_over_D's": 1.3}, "250 °C": {"prefactor_THz": 0.69, "log10_of_the_rate_per_second": {"r²SCAN": 8.0, "HSE06": 8.0, "DD-PBE0": 8.0, "HISS": 7.9, "HSE06, relaxed": 8.0}, "range_in_decades": 0.1, "H's_rate_over_D's": 1.2}, "400 °C": {"prefactor_THz": 0.6, "log10_of_the_rate_per_second": {"r²SCAN": 8.8, "HSE06": 8.8, "DD-PBE0": 8.8, "HISS": 8.7, "HSE06, relaxed": 8.8}, "range_in_decades": 0.1, "H's_rate_over_D's": 1.2}}}, {"hop": "the proton moves to another O", "saddles_on_the_way": 2, "H_moves_Å": [4.68], "film's_change": {"furthest_move": "O by 0.92 Å", "move_over_0.5_Å": "3 O", "bonds_broken": "1 Ga–O", "bonds_made": "1 Ga–O"}, "saddle": {"its_unstable_mode_moves_most": "H", "hydrogen": [{"nearest_O_Å": 1.145, "next_O_Å": 1.25, "between_those_O_Å": 2.35, "nearest_O's_metals": "Ga at 1.84 Å (4 O), Ga at 1.88 Å (4 O)", "Bader_charge_e": 0.61}], "atoms_within_3.5_Å_of_the_moving_H_xyz": "H 0.00 0.00 0.00; O 0.10 0.59 -0.98; O -0.25 -0.21 1.20; Ga 1.11 0.95 1.54; Ga -1.64 1.26 -0.70; Zn -1.45 -1.65 1.12; O 2.37 -0.34 0.75; Ga 1.17 -0.22 -2.24; O -2.81 -0.11 -0.12; Zn 1.72 -2.22 0.23; O 1.32 -2.00 -1.83; O -0.12 -3.10 0.41; O -1.68 2.72 0.46; O 1.20 2.75 1.23; O -1.70 -1.71 -2.30; Zn -0.42 -3.03 -1.54", "imaginary_wavenumber_cm⁻¹": 290}, "end": {"hydrogen_is": "a hydroxyl", "hydrogen": [{"nearest_O_Å": 1.004, "next_O_Å": 1.56, "between_those_O_Å": 2.49, "nearest_O's_metals": "Ga at 1.89 Å (5 O), Zn at 1.97 Å (4 O), Zn at 2.45 Å (4 O)", "Bader_charge_e": 0.63}]}, "end_over_the_start_eV": {"r²SCAN": -0.33, "HSE06": -0.39, "DD-PBE0": -0.43, "HISS": -0.46, "HSE06, relaxed": -0.39}, "barrier_eV": {"r²SCAN": 0.77, "HSE06": 0.72, "DD-PBE0": 0.69, "HISS": 0.66, "HSE06, relaxed": 0.72}, "barrier's_range_across_methods": {"eV": 0.11, "percent_of_their_mean": 15}, "zero-point_change_eV": -0.08, "other_saddles_that_slow_it": [{"over_r²SCAN's_highest_eV": {"r²SCAN": -0.01, "HSE06": -0.01, "DD-PBE0": -0.02, "HISS": -0.03}, "imaginary_wavenumber_cm⁻¹": 43, "zero-point_change_eV": 0.0, "prefactor_THz": {"100 °C": 6.0, "250 °C": 5.6, "400 °C": 5.2}}], "rates": {"100 °C": {"prefactor_THz": 210.0, "log10_of_the_rate_per_second": {"r²SCAN": 2.5, "HSE06": 3.2, "DD-PBE0": 3.7, "HISS": 4.3, "HSE06, relaxed": 3.1}, "range_in_decades": 1.7, "H's_rate_over_D's": 1.4}, "250 °C": {"prefactor_THz": 110.0, "log10_of_the_rate_per_second": {"r²SCAN": 5.4, "HSE06": 5.9, "DD-PBE0": 6.2, "HISS": 6.7, "HSE06, relaxed": 5.8}, "range_in_decades": 1.2, "H's_rate_over_D's": 1.3}, "400 °C": {"prefactor_THz": 75.0, "log10_of_the_rate_per_second": {"r²SCAN": 7.0, "HSE06": 7.4, "DD-PBE0": 7.6, "HISS": 8.0, "HSE06, relaxed": 7.3}, "range_in_decades": 0.9, "H's_rate_over_D's": 1.2}}, "notes": ["Its rates, and H's over D's (in r²SCAN), count the other saddle given too, while the barrier and the prefactor beside them are those of r²SCAN's highest alone. A height over it is from single points at both saddles, as the search left them, with spin tested only at a narrow gap. Relaxed HSE06 takes HSE06's."]}, {"hop": "the proton moves to another O", "saddles_on_the_way": 1, "H_moves_Å": [1.94], "film's_change": {"furthest_move": "O by 1.34 Å", "move_over_0.5_Å": "3 O and 1 Zn", "bonds_broken": "2 Ga–O and 1 Zn–O", "bonds_made": "1 Ga–O and 2 Zn–O"}, "saddle": {"its_unstable_mode_moves_most": "H", "hydrogen": [{"nearest_O_Å": 1.232, "next_O_Å": 1.24, "between_those_O_Å": 2.39, "nearest_O's_metals": "Ga at 1.91 Å (4 O), Ga at 1.91 Å (4 O), Ga at 2.35 Å (5 O)", "Bader_charge_e": 0.61}], "atoms_within_3.5_Å_of_the_moving_H_xyz": "H 0.00 0.00 0.00; O -0.47 -1.01 -0.53; O 0.34 0.61 1.03; Ga 0.33 -1.22 1.67; Ga -2.34 -0.66 -0.41; Ga -1.13 1.93 1.36; O -2.49 0.86 0.67; Ga 0.43 -2.05 -1.86; Zn 2.32 1.38 1.09; O -0.47 3.01 0.06; O 1.65 -2.39 0.98; O 2.17 -1.40 -1.72; O -0.82 -2.55 2.07; Ga 3.02 -1.74 -0.06; O -2.75 -0.34 -2.12", "imaginary_wavenumber_cm⁻¹": 1084}, "end": {"hydrogen_is": "a hydroxyl", "hydrogen": [{"nearest_O_Å": 0.974, "next_O_Å": 2.26, "between_those_O_Å": 2.68, "nearest_O's_metals": "Ga at 2.04 Å (5 O), Ga at 2.08 Å (4 O), Zn at 2.18 Å (4 O)", "Bader_charge_e": 0.59}]}, "end_over_the_start_eV": {"r²SCAN": 0.39, "HSE06": 0.38, "DD-PBE0": 0.37, "HISS": 0.38, "HSE06, relaxed": 0.38}, "barrier_eV": {"r²SCAN": 0.93, "HSE06": 0.91, "DD-PBE0": 0.94, "HISS": 0.98, "HSE06, relaxed": 0.92}, "barrier's_range_across_methods": {"eV": 0.07, "percent_of_their_mean": 8}, "zero-point_change_eV": -0.12, "rates": {"100 °C": {"prefactor_THz": 630.0, "log10_of_the_rate_per_second": {"r²SCAN": 2.3, "HSE06": 2.5, "DD-PBE0": 2.1, "HISS": 1.5, "HSE06, relaxed": 2.4}, "range_in_decades": 1.0, "H's_rate_over_D's": 5.5}, "250 °C": {"prefactor_THz": 160.0, "log10_of_the_rate_per_second": {"r²SCAN": 5.3, "HSE06": 5.4, "DD-PBE0": 5.2, "HISS": 4.7, "HSE06, relaxed": 5.4}, "range_in_decades": 0.7, "H's_rate_over_D's": 3.2}, "400 °C": {"prefactor_THz": 84.0, "log10_of_the_rate_per_second": {"r²SCAN": 7.0, "HSE06": 7.1, "DD-PBE0": 6.9, "HISS": 6.6, "HSE06, relaxed": 7.1}, "range_in_decades": 0.5, "H's_rate_over_D's": 2.5}}}]}, {"charge": "−1", "start": {"hydrogen_is": "H on metal", "hydrogen": [{"nearest_O_Å": 2.54, "its_metals": "Ga at 1.59 Å (4 O)", "Bader_charge_e": -0.45}]}, "search": "22 relaxations at neighbouring places, 17 NEBs and 20 saddles", "ionising": "It can give electrons to the conduction band, as it becomes a hydroxyl. In r²SCAN the lowest such way found has its top 0.97 eV over the start. That is only an upper bound, and has no rate, since the band lies well over its true edge at this k-point.", "hops": [{"hop": "H moves among the metals", "saddles_on_the_way": 1, "at_the_highest": "a rearrangement on the way", "H_moves_Å": [2.31], "film's_change": {"furthest_move": "O by 1.45 Å", "move_over_0.5_Å": "4 O, 2 Zn and 1 Ga", "bonds_broken": "1 Ga–O and 4 Zn–O", "bonds_made": "1 Ga–O and 3 Zn–O"}, "saddle": {"its_unstable_mode_moves_most": "O", "hydrogen": [{"nearest_O_Å": 2.313, "its_metals": "Zn at 1.65 Å (3 O), Ga at 2.02 Å (4 O)", "Bader_charge_e": -0.48}], "moving_O's_metals": "Ga at 1.77 Å (4 O), Ga at 1.83 Å (4 O)", "atoms_within_3.5_Å_of_the_moving_O_xyz": "O 0.00 0.00 0.00; Ga 1.52 0.39 -0.81; Ga -0.50 0.58 1.66; O -2.07 -0.41 1.47; Ga -1.82 -1.87 0.40; O 1.11 0.29 2.72; O 2.93 -0.19 0.25; O 1.62 2.30 -1.01; O -1.89 -1.87 -1.45; O -0.87 2.41 1.66; O 1.92 -0.23 -2.47; O -0.60 -3.16 1.09; Ga 2.82 0.45 1.97", "imaginary_wavenumber_cm⁻¹": 38}, "end": {"hydrogen_is": "H on metal", "hydrogen": [{"nearest_O_Å": 2.397, "its_metals": "Ga at 1.61 Å (4 O)", "Bader_charge_e": -0.45}]}, "end_over_the_start_eV": {"r²SCAN": 0.46, "HSE06": 0.39, "DD-PBE0": 0.36, "HISS": 0.26, "HSE06, relaxed": 0.38}, "barrier_eV": {"r²SCAN": 0.7, "HSE06": 0.65, "DD-PBE0": 0.65, "HISS": 0.55, "HSE06, relaxed": 0.64}, "barrier's_range_across_methods": {"eV": 0.15, "percent_of_their_mean": 24}, "repeats": [{"method": "r²SCAN in VASP 6.6.1, with its usual PAW potentials (In_d, Ga_d, Zn, O and H), at 600 eV and at the same k-point and structures. Where a filled level lies within 0.5 eV of the conduction edge, the lower of a singlet and a triplet is taken. A charged cell's PBEsol start warns of BRMIX, as it begins from neutral atoms.", "barrier_eV": 0.8}], "zero-point_change_eV": 0.05, "rates": {"100 °C": {"prefactor_THz": 1.3, "log10_of_the_rate_per_second": {"r²SCAN": 2.6, "HSE06": 3.3, "DD-PBE0": 3.4, "HISS": 4.7, "HSE06, relaxed": 3.5}, "range_in_decades": 2.1, "H's_rate_over_D's": 1.1}, "250 °C": {"prefactor_THz": 1.7, "log10_of_the_rate_per_second": {"r²SCAN": 5.5, "HSE06": 5.9, "DD-PBE0": 6.0, "HISS": 6.9, "HSE06, relaxed": 6.1}, "range_in_decades": 1.5, "H's_rate_over_D's": 1.1}, "400 °C": {"prefactor_THz": 1.9, "log10_of_the_rate_per_second": {"r²SCAN": 7.0, "HSE06": 7.4, "DD-PBE0": 7.4, "HISS": 8.2, "HSE06, relaxed": 7.5}, "range_in_decades": 1.1, "H's_rate_over_D's": 1.1}}}, {"hop": "H moves among the metals", "saddles_on_the_way": 2, "at_the_highest": "a rearrangement on the way", "H_moves_Å": [2.71], "film's_change": {"furthest_move": "O by 1.47 Å", "move_over_0.5_Å": "5 O and 1 Zn", "bonds_broken": "1 Ga–O and 4 Zn–O", "bonds_made": "2 Zn–O"}, "saddle": {"its_unstable_mode_moves_most": "H", "hydrogen": [{"nearest_O_Å": 2.37, "its_metals": "Zn at 1.77 Å (4 O), Ga at 2.18 Å (4 O)", "Bader_charge_e": -0.51}], "atoms_within_3.5_Å_of_the_moving_H_xyz": "H 0.00 0.00 0.00; Zn -1.01 1.23 -0.78; Ga -1.50 -0.22 1.57; Ga 2.28 0.08 -0.40; O 1.82 -1.34 0.72; O -1.24 1.62 1.21; O -0.90 0.16 -2.47; O -2.44 -1.04 0.17; Zn 0.67 2.18 1.49; O 2.33 1.43 0.77; Ga 0.89 -2.76 -0.10; O -0.38 -1.40 2.52; O 0.29 2.55 -1.40; Ga 1.34 -0.84 2.49; O 1.97 -0.23 -2.20; Zn -1.71 -2.52 -0.88; O 0.15 -2.63 -1.80; Zn 0.74 1.37 -2.92; O -0.71 -3.35 0.58", "imaginary_wavenumber_cm⁻¹": 192}, "end": {"hydrogen_is": "H on metal", "hydrogen": [{"nearest_O_Å": 2.257, "its_metals": "Ga at 1.62 Å (4 O)", "Bader_charge_e": -0.46}]}, "end_over_the_start_eV": {"r²SCAN": 0.75, "HSE06": 0.69, "DD-PBE0": 0.66, "HISS": 0.55, "HSE06, relaxed": 0.69}, "barrier_eV": {"r²SCAN": 1.02, "HSE06": 0.96, "DD-PBE0": 0.96, "HISS": 0.94, "HSE06, relaxed": 0.96}, "barrier's_range_across_methods": {"eV": 0.08, "percent_of_their_mean": 8}, "zero-point_change_eV": -0.02, "other_saddles_that_slow_it": [{"over_r²SCAN's_highest_eV": {"r²SCAN": -0.15, "HSE06": -0.12, "DD-PBE0": -0.13, "HISS": -0.15}, "imaginary_wavenumber_cm⁻¹": 81, "zero-point_change_eV": 0.03, "prefactor_THz": {"100 °C": 2.1, "250 °C": 2.6, "400 °C": 2.9}}], "rates": {"100 °C": {"prefactor_THz": 20.0, "log10_of_the_rate_per_second": {"r²SCAN": -0.5, "HSE06": 0.2, "DD-PBE0": 0.2, "HISS": 0.5, "HSE06, relaxed": 0.2}, "range_in_decades": 1.0, "H's_rate_over_D's": 1.4}, "250 °C": {"prefactor_THz": 18.0, "log10_of_the_rate_per_second": {"r²SCAN": 3.3, "HSE06": 3.8, "DD-PBE0": 3.8, "HISS": 4.1, "HSE06, relaxed": 3.8}, "range_in_decades": 0.7, "H's_rate_over_D's": 1.2}, "400 °C": {"prefactor_THz": 17.0, "log10_of_the_rate_per_second": {"r²SCAN": 5.4, "HSE06": 5.8, "DD-PBE0": 5.8, "HISS": 6.0, "HSE06, relaxed": 5.8}, "range_in_decades": 0.6, "H's_rate_over_D's": 1.2}}, "notes": ["Its rates, and H's over D's (in r²SCAN), count the other saddle given too, while the barrier and the prefactor beside them are those of r²SCAN's highest alone. A height over it is from single points at both saddles, as the search left them, with spin tested only at a narrow gap. Relaxed HSE06 takes HSE06's."]}, {"hop": "H moves among the metals", "saddles_on_the_way": 1, "H_moves_Å": [4.08], "film's_change": {"furthest_move": "O by 1.49 Å", "move_over_0.5_Å": "2 O and 1 Zn", "bonds_broken": "1 Ga–O and 1 Zn–O", "bonds_made": "1 Zn–O"}, "saddle": {"its_unstable_mode_moves_most": "H", "hydrogen": [{"nearest_O_Å": 2.485, "its_metals": "Ga at 1.95 Å (4 O), Ga at 2.03 Å (4 O)", "Bader_charge_e": -0.48}], "atoms_within_3.5_Å_of_the_moving_H_xyz": "H 0.00 0.00 0.00; Ga -0.90 -1.62 0.61; Ga 1.50 1.37 -0.06; O 0.85 1.63 1.67; O 1.43 0.86 -1.91; O 0.78 -2.42 0.18; O -1.05 -0.90 2.29; Zn 0.66 -0.08 2.75; O -1.38 -2.20 -1.13; O -3.10 0.48 -0.13; Ga -0.62 2.72 1.58; Ga 0.40 -2.74 -1.65; Zn -2.67 -0.67 -1.69; O -1.41 0.07 -2.96; O 2.41 -0.86 2.11; Ga 0.03 1.18 -3.11; O -1.52 2.97 -0.09", "imaginary_wavenumber_cm⁻¹": 329}, "end": {"hydrogen_is": "H on metal", "hydrogen": [{"nearest_O_Å": 2.396, "its_metals": "Ga at 1.58 Å (4 O)", "Bader_charge_e": -0.44}]}, "end_over_the_start_eV": {"r²SCAN": 0.28, "HSE06": 0.25, "DD-PBE0": 0.25, "HISS": 0.19, "HSE06, relaxed": 0.25}, "barrier_eV": {"r²SCAN": 1.03, "HSE06": 1.09, "DD-PBE0": 1.16, "HISS": 1.26, "HSE06, relaxed": 1.08}, "barrier's_range_across_methods": {"eV": 0.23, "percent_of_their_mean": 20}, "zero-point_change_eV": -0.07, "rates": {"100 °C": {"prefactor_THz": 50.0, "log10_of_the_rate_per_second": {"r²SCAN": -0.2, "HSE06": -1.0, "DD-PBE0": -2.0, "HISS": -3.3, "HSE06, relaxed": -0.9}, "range_in_decades": 3.1, "H's_rate_over_D's": 1.7}, "250 °C": {"prefactor_THz": 30.0, "log10_of_the_rate_per_second": {"r²SCAN": 3.6, "HSE06": 3.0, "DD-PBE0": 2.3, "HISS": 1.3, "HSE06, relaxed": 3.0}, "range_in_decades": 2.2, "H's_rate_over_D's": 1.5}, "400 °C": {"prefactor_THz": 24.0, "log10_of_the_rate_per_second": {"r²SCAN": 5.7, "HSE06": 5.2, "DD-PBE0": 4.7, "HISS": 3.9, "HSE06, relaxed": 5.3}, "range_in_decades": 1.7, "H's_rate_over_D's": 1.4}}}]}], "note_on_the_runs": "A run of rough relaxations has up to four, with the time of all and the steps of the longest.", "run_times": ["rough r²SCAN relaxations of a search, in our DFT code, 11 runs (169 atoms): 225 to 847 s each on 4 vCPUs (AMD EPYC, Intel Xeon).", "rough r²SCAN bands, with their saddles and descents, in our DFT code, 53 runs (169 atoms): 186 to 7,067 s each on 4 vCPUs (AMD EPYC, Intel Xeon).", "r²SCAN saddle search and single point, in our DFT code, 7 runs (169 atoms): 201 to 465 s each on 8 vCPUs (AMD EPYC, Intel Xeon).", "single points in HSE06, DD-PBE0, HISS, with the search for lower states, in our DFT code, 12 runs (169 atoms): 37 to 49 s each on one H100.", "HSE06 saddle search and single point, in our DFT code, 6 runs (169 atoms): 25 to 44 s each on one H100.", "r²SCAN relaxation and single point, in our DFT code, 6 runs (169 atoms): 146 to 753 s each on 8 vCPUs (AMD EPYC, Intel Xeon).", "HSE06 relaxation and single point, in our DFT code, 6 runs (169 atoms): 21 to 26 s each on one H100.", "the whole cell's rough r²SCAN force constants, by finite differences, in our DFT code, 10 runs (169 atoms): 178 to 221 s each on one H100.", "rough r²SCAN bands, with their saddles and descents, in our DFT code (169 atoms): 439 s on 8 vCPUs (Intel Xeon).", "single points in r²SCAN, HSE06, DD-PBE0, HISS, with the search for lower states, in our DFT code, 4 runs (169 atoms): 51 to 62 s each on one H100."]}